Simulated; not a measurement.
{"step": "SiH3N(C(CH3)(NCH3))(CH3)* → SiH2N(C(CH3)(NCH3))(CH3)* + H*", "face": "NiSi₂(111)", "about": "Part of a network of reactions for the thermal atomic layer deposition of NiSi2 on itself. The slab was cut from the crystal at rev-vdW-DF2's lattice (a = 5.437 Å), and is 10.9 Å thick, with its lowest 50% of atoms held and Si outermost. In rev-vdW-DF2 it had the lowest surface energy of 18 endings of 9 low-index faces that aren't polar, each in its smallest cell, at chemical potentials midway between those of the film's equilibria with its two neighbouring solids. In rev-vdW-DF2's tests of this slab with Cl, CO and an adatom, a finer k-mesh than the energies' moved an energy of adsorption by up to 0.02 eV (2.5%), a wider cell (where the site was the same) by 0.009 eV (1.1%), and more held layers by 0.01 eV (1.2%), where the percentages are of those energies' mean size.", "method": "Plane-wave PAW DFT in our DFT code. rev-vdW-DF2 made the structures and vibrations, from starts that learned potentials proposed, and r²SCAN+rVV10, optB88-vdW and RPBE are single points on those structures. optB88-vdW is close kin to rev-vdW-DF2, so their agreement shows little, and RPBE has no dispersion, so it binds large fragments too weakly. A star marks what is adsorbed. Each fragment is alone in its cell on a clean face, where a film that grows is crowded and rough. Energies are electronic, with no zero-point energy unless they say so. The slab is Ni36Si72, with its lowest 54 atoms held, in a cell of 1.15 nm² by 27.5 Å, with a dipole correction. Its k-mesh is 2×2 shifted for structures and 3×3 shifted for energies, which are extrapolated from a Gaussian smearing of 0.2 eV. Each energy had a search for lower electronic states. rev-vdW-DF2's also tested for a magnet, and the other methods have spin only where it found one. Wavenumbers are with the slab held still, so by the reduced mass the stretch of a bond to one of its atoms is too low, by up to about half where that atom is much the lighter. Reactants and products are each at their lowest found, and apart, from runs that aren't among those timed here. For a metal complex that any cycle doses, a whole silane, H2, O2, O3 and N2O, that is only among the forms in which it lands from the gas. Free molecules and solids were relaxed in rev-vdW-DF2 too, in cells and meshes of their own, and each method has one cutoff for them and the slab. Atoms count as bonded within 1.22 times the sum of their covalent radii plus 0.1 Å, and hollows of different stacking aren't told apart.", "search": "The learned potential PET-MAD began 18 scans and 40 guesses with the bonds half made, and refined the lowest, which it also tried at 24 other places. Another learned potential climbed from 32 copies of the lowest tops. DFT tried 4 of the lowest paths, and a lower one may exist. Moves between sites and conformers are taken to be faster than the step. One calculator jumped between all these structures, which is the likely cause of any warning on its trajectory's energy.", "known_errors": ["Against 15 barriers of small molecules on Ru, Rh, Ir and NiAl, derived from measurements (three are those of functionals that match molecular beams, one of them RPBE), the mean absolute error was 0.41 eV (46% of the mean size) in rev-vdW-DF2, 0.50 (55%) in r²SCAN+rVV10, 0.35 (39%) in optB88-vdW and 0.16 (18%) in RPBE. On average rev-vdW-DF2 put the 7 from the gas 0.56 eV (77%) too low, the 5 splittings on the surface 0.29 eV (31%) too low and the 3 recombinations 0.28 eV (22%) too high. In rev-vdW-DF2, 29 differences between them of over 0.2 eV (0.87 on average) were 58% off, and 86% had the right sign. So rev-vdW-DF2 missed our pass mark (0.2 eV and 25%, with differences under 50% off and 85% right in sign). RPBE met it. Trends between faces are barely tested. No measured case had a halogen, a precursor or a large ligand, or was on Mo or a silicide.", "A random 162 steps were searched again on PET-MAD alone, about three times as hard and from another seed. In rev-vdW-DF2 its top was over 0.1 eV lower (about 14% of a typical barrier) in 24, and that much higher in 11. Only 10 of the lower ones were converged saddles that lead to the products, and those were at most 0.5 eV lower.", "As a test of the program alone, VASP made r²SCAN+rVV10 single points on the same structures for 1099 steps of smaller fragments without spin. Its barriers differed from our DFT code's by a mean 0.004 eV (0.6% of their mean size), and by at most 0.03."], "outcome": "The top is a saddle that was converged on DFT's forces, with a negative curvature along its mode. DFT relaxations from its two sides gave the structures before and after it. Those could stop at 0.05 eV/Å, so either may be a shelf and no true minimum.", "top_above_the_reactants_eV": {"rev-vdW-DF2": 0.17, "r²SCAN+rVV10": 0.13, "optB88-vdW": 0.2, "RPBE": 0.18, "range": "0.07 eV, 41% of their mean size (0.07 eV without RPBE)"}, "top_above_the_free_molecule_eV": {"rev-vdW-DF2": -0.92, "r²SCAN+rVV10": -1.08, "optB88-vdW": -0.97, "RPBE": 0.52, "range": "1.60 eV, 183% of their mean size (0.16 eV without RPBE)", "signs": "differ, but only by RPBE's"}, "reaction_energy_eV": {"rev-vdW-DF2": -0.8, "r²SCAN+rVV10": -1.03, "optB88-vdW": -0.79, "RPBE": -0.84, "range": "0.24 eV, 28% of their mean size (0.24 eV without RPBE)", "signs": "agree"}, "rates": {"about": "By transition-state theory, at kT/h over the highest in free energy of the top and the two sides, with no tunnelling, diffusion or count of equivalent paths. Where two fragments meet, a constant is per site, and is to be multiplied by both coverages. The adsorbate's atoms vibrate harmonically on a rigid slab, with imaginary modes and those under 50 cm⁻¹ raised to that, which understates the entropy of what is loosely bound.", "°C": [200, 300, 400], "forward": {"rev-vdW-DF2_zero_point_change_to_the_top_eV": -0.09, "rev-vdW-DF2_prefactor_over_the_top_at_300_°C_per_s": "3.3e+12", "log10_rate_constant_per_s": {"rev-vdW-DF2": [11.6, 11.8, 12.0], "r²SCAN+rVV10": [12.0, 12.1, 12.2], "optB88-vdW": [11.3, 11.5, 11.7], "RPBE": [11.5, 11.7, 11.9], "range": [0.7, 0.6, 0.5], "range_without_RPBE": [0.7, 0.6, 0.5]}}, "backward": {"rev-vdW-DF2_zero_point_change_to_the_top_eV": -0.08, "rev-vdW-DF2_prefactor_over_the_top_at_300_°C_per_s": "8.1e+12", "log10_rate_constant_per_s": {"rev-vdW-DF2": [3.4, 5.1, 6.3], "r²SCAN+rVV10": [1.3, 3.4, 4.8], "optB88-vdW": [3.2, 4.9, 6.2], "RPBE": [2.9, 4.7, 5.9], "range": [2.1, 1.7, 1.5], "range_without_RPBE": [2.1, 1.7, 1.5]}}, "from_the_gas": {"about": "Of an ideal gas that is trapped at every collision, and then either leaves or takes this step, on 15 sites a nm².", "collisions_per_site_and_s_at_10_Pa": [7500.0, 6800.0, 6300.0], "log10_chance_per_collision": {"rev-vdW-DF2": [0.0, 0.0, -0.1], "r²SCAN+rVV10": [0.0, 0.0, 0.0], "optB88-vdW": [0.0, 0.0, 0.0], "RPBE": [-11.8, -10.8, -10.1], "range": [11.8, 10.8, 10.1], "range_without_RPBE": [0.0, 0.0, 0.1]}}}, "in_rev-vdW-DF2": {"apart": {"SiH3N(C(CH3)(NCH3))(CH3)*": "N to 1 Si", "SiH2N(C(CH3)(NCH3))(CH3)*": "N to 1 Si; Si to 1 Si", "H*": "H to 1 Si"}, "along_the_path": {"before": {"eV_against_the_top_on_the_structures_mesh": -0.21, "parting_Si16–H17_Å": 1.48, "bonded": "N to 1 Si"}, "top": {"eV_against_the_top_on_the_structures_mesh": 0.0, "parting_Si16–H17_Å": 1.66, "bonded": "N to 1 Si; Si to 1 Si; H to 1 Si"}, "after": {"eV_against_the_top_on_the_structures_mesh": -0.94, "parting_Si16–H17_Å": 3.5, "bonded": "N to 1 Si; Si to 1 Si; H to 1 Si"}}, "at_the_top": {"bonds_to_the_slab_Å": {"N5–Si(s)": [1.86], "Si16–Si(s)": [2.71], "H17–Si(s)": [1.8]}, "own_bonds_Å": {"C1–N5": 1.47, "N5–C6": 1.37, "C6–C7": 1.5, "C6–N11": 1.32, "N11–C12": 1.46, "N11–Si16": 1.86, "Si16–H17": 1.66, "Si16–H18": 1.51, "Si16–H19": 1.5}, "bader_charge_e": -0.43, "bader_charges_e": {"C1": 0.3, "N5": -1.37, "C6": 1.01, "C7": 0.0, "N11": -1.39, "C12": 0.32, "Si16": 2.23}, "work_function_eV": {"clean": 4.74, "with_it": 3.65}, "largest_move_of_a_slab_atom_Å": 0.15, "wavenumbers_cm-1": "189i 35 73 75 93 109 132 142 158 188 251 266 278 303 342 377 430 484 539 557 618 651 702 815 822 934 962 981 1029 1085 1090 1109 1121 1152 1256 1311 1341 1386 1401 1407 1424 1424 1435 1438 1442 1534 2007 2085 2911 2928 2931 2973 2986 2994 3003 3021 3065", "structure_Å": "C1 0.00 0.00 2.58; H2 -0.16 -0.20 3.65; H3 0.81 0.74 2.45; H4 0.32 -0.94 2.11; N5 -1.27 0.41 1.95; C6 -2.01 1.35 2.62; C7 -1.38 2.56 3.23; H8 -0.29 2.55 3.11; H9 -1.76 3.47 2.72; H10 -1.63 2.65 4.30; N11 -3.30 1.13 2.72; C12 -4.23 2.16 3.17; H13 -5.24 1.91 2.81; H14 -4.26 2.21 4.27; H15 -3.96 3.15 2.77; Si16 -3.91 -0.60 2.42; H17 -3.58 -1.88 1.41; H18 -2.96 -1.20 3.44; H19 -5.24 -0.63 3.11; Si(s) -1.30 0.29 0.09; Si(s) -5.03 0.19 0.09; Si(s) -3.22 -2.99 0.03"}}, "notes": ["SiH3N(C(CH3)(NCH3))(CH3)* is taken as it lands from the gas, with no full bond from its Si to the slab. A form with one may be much lower, and may be the one in which it lands on another face.", "In RPBE the reactant lies above the free molecule at this structure, so that method's rates here mean little."], "doubts": ["Some of these results are doubtful; see the notes after them."], "notes_on_the_results": {"doubts": ["On PET-MAD the molecule broke as it landed in 21 of 112 tries, so it probably also has a faster way to split than this one."]}, "run_times": ["a search for a fragment's poses with the learned potential PET-MAD (127 atoms): 1,330 s on 16 vCPUs (AMD EPYC).", "a search for a step's saddles with the learned potential PET-MAD (127 atoms): 4,458 s on 16 vCPUs (Intel Xeon).", "rev-vdW-DF2 search for a saddle and its ends in our DFT code, with the learned potential PET-MAD choosing the steps, 2 runs (127 atoms): 594 to 1,546 s each on 16 vCPUs (AMD EPYC, Intel Xeon).", "rev-vdW-DF2 relaxation of a slab in our DFT code (108 atoms): 33 s on 16 vCPUs (AMD EPYC).", "rev-vdW-DF2 single point on a slab in our DFT code, with a search for lower electronic states, 3 runs (108 to 127 atoms): 26 to 332 s each on 16 vCPUs (AMD EPYC).", "r²SCAN+rVV10 single point on a slab in our DFT code, with a search for lower electronic states, 2 runs (108 to 127 atoms): 128 to 214 s each on 16 vCPUs (AMD EPYC).", "optB88-vdW single point on a slab in our DFT code, with a search for lower electronic states, 2 runs (108 to 127 atoms): 47 to 53 s each on 16 vCPUs (AMD EPYC).", "RPBE single point on a slab in our DFT code, with a search for lower electronic states, 2 runs (108 to 127 atoms): 45 to 75 s each on 16 vCPUs (AMD EPYC).", "searches for saddles and their ends with a learned potential, and not DFT (127 atoms): 10 s on one shared H100.", "rev-vdW-DF2 force constants of an adsorbate by finite differences in our DFT code, 4 runs (127 atoms): 553 to 1,086 s each on 16 vCPUs (AMD EPYC, Intel Xeon)."]}